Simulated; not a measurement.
{"formula": "Y2Sb", "space_group": "P4/nmm", "property": "relaxed structure and formation energy", "method": {"name": "r²SCAN+rVV10", "program": "dft", "known_error": "On compounds with a large volume per atom in our tests, it missed measured formation enthalpies by 0.06 eV per atom and volumes by 1.7% on average. Its competing phases and elements may have used any of our builds. Put on one zero, their energies agreed within 0.13 meV per atom in nine of ten, but about one magnetic run in fifty ended in another state."}, "notes": ["A learned potential took the relaxation's first steps, and DFT finished it. No distortion of lower symmetry was looked for, except any that an order of spins or orbitals brings, so the crystal may be unstable against one.", "The values with spin–orbit coupling rest on a further run, with no atom moved and the spins started along c. All the others leave it out.", "The hull is built from a list of measured and predicted phases of these elements, in the same method. Most of those were relaxed by a learned potential and then loosely by DFT, which in a few left the potential's cell as it was.", "In our tests the cohesive energies of 22 transition metals missed by 0.4 eV per atom on average, and a compound carries its elements' errors in proportion.", "The states at the Fermi level are averaged over about 0.1 eV.", "A label such as Y1 counts that element's sites, in the structure's order.", "The formation energy is relative to hcp Y (ferromagnetic in r²SCAN+rVV10, unlike the real metal; the moments lower that metal by about 40 meV per Y atom) and rhombohedral Sb."], "caution": "Some of these results are doubtful; see the notes after them.", "values": {"formation_energy_eV_per_atom": -0.987, "energy_above_hull_meV_per_atom": 6, "cohesive_energy_eV_per_atom": 4.81, "band_gap_eV": 0.0, "states_at_fermi_level_per_eV_per_atom": 0.62, "unenhanced_sommerfeld_coefficient_mJ_per_K2_per_mol_of_atoms": 1.45, "density_g_per_cm3": 5.91, "volume_Å3_per_atom": 28.06, "magnetic_order": "ferromagnetic", "kind_of_order_is_decided_in_this_method": false, "net_moment_μB_per_formula_unit": 0.26, "formation_energy_with_spin_orbit_eV_per_atom": -0.987, "band_gap_with_spin_orbit_eV": 0.0, "states_at_fermi_level_with_spin_orbit_per_eV_per_atom": 0.62, "dimensions_of_bonding": 3, "is_polar": false, "nearest_neighbours_Å": {"Y–Sb": 3.11, "Y–Y": 3.16}, "neighbours": {"Y1": "8 Y (4 at 3.16 and 4 at 3.72 Å) and 4 Sb at 3.25 Å [distorted cuboctahedron]", "Y2": "5 Sb (1 at 3.11 and 4 at 3.22 Å) and 4 Y at 3.72 Å", "Sb": "9 Y (1 at 3.11, 4 at 3.22 and 4 at 3.25 Å)"}, "lowest_mixture_of_other_formulas": [{"formula": "Y5Sb3", "space_group": "P6_3/mcm", "share_of_atoms": 0.889, "formation_energy_eV_per_atom": -1.117, "structure_is_from": "the Materials Project"}, {"formula": "Y", "share_of_atoms": 0.111}], "energy_above_that_mixture_meV_per_atom": 6}, "structure": {"origin_choice": 2, "cell": {"a": 4.466, "c": 8.441}, "sites": [["Y", "2a", 0.75, 0.25, 0], ["Y", "2c", 0.25, 0.25, 0.3523], ["Sb", "2c", 0.25, 0.25, 0.7204]], "relaxed_in": "r²SCAN+rVV10", "before_relaxation": {"source": "a calculated one from the Open Quantum Materials Database", "space_group": "P4/nmm", "origin_choice": 2, "cell": {"a": 4.485, "c": 8.46}, "sites": [["Y", "2a", 0.75, 0.25, 0], ["Y", "2c", 0.25, 0.25, 0.3514], ["Sb", "2c", 0.25, 0.25, 0.7207]]}}, "notes_on_the_results": {"notes": ["Learned potentials relaxed some other structures of this formula and put them higher, and DFT didn't calculate them, so one may still be lower. The nearest is in space group I4/mmm, and is estimated to lie about 20 meV per atom higher.", "The relaxed crystal is itself among the listed phases, one built by analogy with a form of Sc₂Sb.", "The magnetic order is undecided, since the lowest states are too close to rank with confidence. DFT often gives a metal weak moments that the real one lacks, so this one's may not be real."]}, "run_times": {"relaxation_and_ground_state": ["The learned potential PET-MAD, first guess at the structure, which DFT may not use (6 atoms): 10 s on 4 vCPUs (Intel Xeon).", "r²SCAN+rVV10 single point, 6 runs (6 atoms): from 6 s (192 k-points, light settings) to 44 s (512 k-points, spin-polarised) on 4 vCPUs (Intel Xeon), summing to 2.2 min.", "r²SCAN+rVV10 single point, 7 runs (12 atoms, spin-polarised): from 5 s (128 k-points, light settings) to 61 s (96 k-points, light settings) on 16 vCPUs, summing to 2.4 min.", "r²SCAN+rVV10 relaxation (6 atoms, 216 k-points, spin-polarised, 5 steps): 8 s on 16 vCPUs (AMD EPYC).", "r²SCAN+rVV10 single point with band energies (6 atoms, 512 k-points, bands at 144 k-points, spin-polarised): 14 s on 16 vCPUs (AMD EPYC).", "r²SCAN+rVV10 single point with density of states (6 atoms, 128 k-points, 1,024-point k-mesh for the density of states, spin-polarised): 10 s on 16 vCPUs (AMD EPYC).", "r²SCAN+rVV10+SOC single point with density of states (6 atoms, 128 k-points, 1,024-point k-mesh for the density of states): 16 s on 16 vCPUs (AMD EPYC).", "Together these used 61 vCPU-minutes."]}}